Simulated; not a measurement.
{"formula": "Hf3Cu4Ga4", "space_group": "Immm", "property": "optical response and colour of a metal", "method": {"name": "r²SCAN", "program": "dft", "known_error": "In our tests on 21 metals, its reflectance near 633 nm missed the measured one by 4 percentage points in the median, but by 19 to 28 in copper, TiN and AuAl₂, and in an earlier test by 38 in VN."}, "notes": ["The spectrum is that of independent particles, without local fields or spin–orbit coupling. The free electrons' damping isn't calculated, but taken as 0.1 eV. The transitions between bands are smeared by 0.1 eV, and their lifetimes, which would smooth peaks and dips, are left out.", "A reflectance is a flat surface's at normal incidence, and the colour is that of its mirror reflection in daylight. They and ε are means over polarisations. The film is free-standing and has that mean ε, and the sunlight is AM1.5G. The sphere is far smaller than the wavelength, and a value for a range is a mean over photon energy.", "r²SCAN puts the filled d bands of Cu too high, so any transitions from them begin too low, in a true metal by some tenths of an eV.", "The lowest plasmon is taken as the first energy at which ε₁ rises through zero with an ε₂ under 2, or under 5 if that zero is sharp. The strongest peak of energy loss can lie far higher. Over 8 eV ε₁ often grazes zero, so the plasmon can be many eV wide, and another zero could have counted. Its energy hasn't been tested against measurement."], "structure": {"cell": {"a": 4.017, "b": 6.397, "c": 13.206}, "sites": [["Hf", "2a", 0, 0, 0], ["Hf", "4j", 0.5, 0, 0.3755], ["Cu", "8l", 0, 0.3046, 0.3259], ["Ga", "4h", 0, 0.1975, 0.5], ["Ga", "4i", 0, 0, 0.2145]], "relaxed_in": "r²SCAN", "starting_structure": "a calculated one from the Alexandria database"}, "values": {"unscreened_plasma_energy_of_free_electrons_eV": 3.54, "least_unscreened_plasma_energy_over_polarisations_eV": 3.21, "polarisation_of_plasmon_and_onset": "along a", "lowest_plasmon_eV": 15.6, "interband_onset_eV": null, "reflectance_percent": {"450 nm": 48, "550 nm": 51, "633 nm": 51, "650 nm": 51}, "permittivity_at_633_nm": {"ε1": 2.2, "ε2": 20}, "interband_ε2": {"0.5 eV": 46, "0.75 eV": 41, "1 eV": 32, "1.25 eV": 32, "1.5 eV": 24, "2 eV": 19, "3 eV": 12, "5 eV": 12}, "colour_CIELAB": {"L*": 76, "a*": -1, "b*": 3, "C*": 3}, "sunlight_absorbed_by_an_opaque_piece_percent": 45, "daylight_through_a_10_nm_film_percent": 25, "width_of_hyperbolic_range_eV": 0.0, "absorption_of_a_small_sphere_in_water_um2_per_um3": {"400 to 700 nm": 15, "700 to 1350 nm": 5.3}, "mean_interband_ε2_from_800_to_2500_nm": 34}, "ground_state": {"method": "r²SCAN", "program": "dft", "energy_above_hull_meV_per_atom": 3, "magnetic_order": "none"}, "notes_on_the_results": {"notes": ["The free electrons' plasma energy is 3.54 eV (4.0 along a, 3.3 along b and 3.2 along c). The plasmon is given for light polarised along a, where the crystal conducts best. That polarisation's ε₁ first rises through zero at 0.63 eV, but with an ε₂ of 40 that is too damped to count as a plasmon. The lowest zero that is sharp, or has little loss, is the plasmon at 15.60 eV.", "For light polarised along a, the ε₂ of the transitions between bands is already over 1 at 0.3 eV, the lowest energy that is looked at, so no onset is given. A clear window, in which it stays under 1 just above the plasmon, is looked for only where the plasmon lies under 5 eV.", "At 633 nm, depending on the polarisation, it reflects 51% along a, 48% along b and 55% along c, a contrast of 8 points by the unrounded values.", "The absorption of a small sphere of it in water has no strong, clear peak between 0.5 and 5 eV, but rises to 42 μm² per μm³ by 5 eV. The sphere's plasmon needs ε₁ near −3.5 and a small ε₂.", "From 2.18 eV to 3.64 eV, ε₁ is negative for one polarisation and positive for another, and that is the widest of several such stretches. But to count as hyperbolic it has to be larger in size than ε₂ in both, and no such range is 0.05 eV wide. Within that stretch it comes nearest at 2.57 eV, where ε is 1.7 + 12i along a, 4.9 + 20i along b and −3.7 + 16i along c."]}, "run_times": {"this_property": ["r²SCAN single point with independent-particle optics (11 atoms, 432 k-points, 171 bands, k·p interpolation between the k-points): 3.2 min on 4 vCPUs (AMD EPYC)."]}}